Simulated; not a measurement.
{"what": "the Ta 4f XPS line, atom by atom", "series": ["the Ta 4f line in this stack, by the atom's bonds and depth, with typical atoms of the commonest and the most unlike bondings", "the Ta 4f line of Ta in each bonding at an interface, from that of the TaN electrode there, by the stack"], "stack": "amorphous HfO₂ between TaN(001) electrodes", "model": "The clean cell has 301 atoms and an area of 126 Å², with sides of 11.2 and 11.2 Å. It repeats the electrode and the oxide with no vacuum, so it's a shorted capacitor with two interfaces, whose outer planes of metal are 18.6 Å apart. The electrode is 5 atomic planes of stoichiometric rock-salt TaN(001). It has r²SCAN's lattice. The oxide has its exact formula, with no further oxygen for the electrode. So thin a glass lies partly in layers along the electrodes. The learned potential PET-MAD melted the oxide and cooled it over 19 ps to its bulk's density, with springs that kept the electrode whole and the layers from mixing. r²SCAN took the lowest of 3 such stacks, moved oxygen between its faces and its middle to let out a frozen charge, tried 28 local disturbances on it (none of the last round lowered it by over 0.06 eV), and relaxed its atoms and period. It is one model, and a real interface has many structures. A barrier comes from a straight line through the oxide's inner potentials, extended towards the metal, though in a glass they can bend. ", "method": "XPS binding energies by ΔSCF in VASP 6.6.1, with plane waves to 420 eV and PAW potentials, in the meta-GGA r²SCAN, the meta-GGA LAK and the GGA PBEsol, each self-consistent. A binding energy is the total energy with one core electron taken from one atom, less the ground state's, with the atoms held. The valence electrons relax about the hole. The hole is spherical and has no spin, and the other core electrons are frozen, so there are no multiplets, spin–orbit splittings, satellites or widths. The structures were relaxed beforehand in our DFT code's r²SCAN. The runs have the one k-point (¼, ¼, 0), 0.2 eV of Gaussian smearing and no spin. The electron goes to the Fermi level, so the cell stays neutral. The hole's periodic images are removed by this study's own model of a Gaussian charge between grounded plates, with the oxide's calculated optical permittivity. The metal's electrons screen the hole, partly on its own atom, whose gain is counted in the bands within about 1 eV of the Fermi level. Holes are made only in the metal and within about 5.5 Å of it, since in so small a cell a further one and its images can pull the oxide's conduction band down to the Fermi level. The PAW files are Hf_sv_GW, N, O and Ta_sv_GW. Where mixing didn't settle, a run went on by direct minimisation, and any error from FEXCP is that first try's.", "known_errors": "Against measurements, this study's HSE06 values (r²SCAN's at metals) were off on average by 0.32 eV (28.4%) in 55 shifts of atoms at interfaces or defects (with the right sign in 50 of the 51 of 0.3 eV or more), 0.33 eV (12.1%) in 16 shifts between layers (with the right sign in 16 of the 16 of 0.3 eV or more) and 0.42 eV (42% of a typical shift of 1 eV) in 38 lines counted from another element's or from a metal's Fermi level. Our marks are 25% with nine right signs in ten for each of the first two groups, and 0.5 eV for the third. By those, the first misses. Without GeO₂'s values, whose miss led us to change Ge's PAW file, the first group was 0.29 eV (26.6%) off, and the first misses. 49 more measured values have no calculated one. A measured peak's assignment to a bonding is itself often inferred, and some were measured on another shell, as Ga's and Ge's 3d. As a test of the frozen core, HSE06's shifts between gas molecules were set against all-electron ΔSCF in PySCF: Ta 4f was, in one shift, 0.02 eV (1%) too small. The oxide's binding energies include this model's interface dipole, and are probably too high: against 18 measurements, such stacks' barriers for electrons in our DFT code's HSE06 were 0.8 eV off on average (25%) with oxidised interfaces and 1.3 eV (42%) with stoichiometric ones, mostly too low. In r²SCAN, in two stacks on Ru, a 4 × 4 mesh of k-points lowered the metal's line by 0.12 to 0.13 eV, which can be most of a metal atom's shift, and six of the oxide's by up to 0.06 eV (6% of a shift of 1 eV). In four stacks, twice the area moved eight of the oxide's lines by −0.07 to +0.12 eV. It raised most those whose hole draws part of an electron into the oxide, as happens where the barrier is low. ", "conventions": "A shift is positive where the binding energy is higher, and counts from a layer's mean line in the clean stack: Ta 4f from that of the electrode. A mean line is that of the layer's regular inner atoms, with their mean initial state and the mean screening of up to three of them. In the oxide they are those 3 to 5.5 Å from the metal, which screens them more than it would a thick film, and so unevenly that this zero is uncertain by a few tenths of an eV. A shift's initial-state part is that of the core's Kohn–Sham level in the ground state, and its final-state part is the rest, which comes from how the hole is screened. Each binding energy is calculated as a difference from the same line in a gas. A shift uses no measured value. Bader charges are our DFT code's, in r²SCAN, without the hole. Atoms keep their numbers in the clean stack. A depth counts from the plane that divides two layers, which an interface's own atoms can lie on either side of.", "mean_lines": [{"line": "Ta 4f", "layer": "electrode", "inner_atoms": 13, "of_which_a_hole_counts_in_the_mean": 1, "shift_eV": "the zero", "Ta 4f binding energy from the Fermi level, less that of gaseous TaF₅ from the vacuum, eV": {"r²SCAN": -11.76, "LAK": -11.66, "PBEsol": -11.33}, "standard_deviation_of_their_initial_state_shifts_in_PBEsol_eV": 0.16}], "atoms_with_a_hole": [{"atom": "Ta72", "place": "4.3 Å into the electrode from the electrode's outer plane at interface 1", "bonds_angstrom": {"N90": 2.155, "N69": 2.198, "N60": 2.212, "N68": 2.213, "N61": 2.265, "N38": 2.266, "Ta95": 2.847}, "bader_charge": 1.88, "Ta 4f shift, eV": {"r²SCAN": -0.06, "LAK": -0.08, "PBEsol": -0.03}, "parts_of_PBEsol's_shift_eV": {"initial_state": -0.02, "final_state": -0.01}, "Ta 4f binding energy from the Fermi level, less that of gaseous TaF₅ from the vacuum, eV": {"r²SCAN": -11.82, "LAK": -11.73, "PBEsol": -11.36}}, {"atom": "Ta93", "place": "2.2 Å into the electrode from the electrode's outer plane at interface 1", "bonds_angstrom": {"N59": 2.215, "N111": 2.224, "N99": 2.24, "N82": 2.243, "N103": 2.253, "N89": 2.295, "Ta104": 2.755}, "bader_charge": 1.69, "Ta 4f shift, eV": {"r²SCAN": -0.4, "LAK": -0.43, "PBEsol": -0.33}, "parts_of_PBEsol's_shift_eV": {"initial_state": -0.34, "final_state": 0.01}, "Ta 4f binding energy from the Fermi level, less that of gaseous TaF₅ from the vacuum, eV": {"r²SCAN": -12.16, "LAK": -12.09, "PBEsol": -11.66}}, {"atom": "Ta86", "place": "2.0 Å into the electrode from the electrode's outer plane at interface 1", "bonds_angstrom": {"N83": 2.182, "N92": 2.213, "N79": 2.231, "N82": 2.257, "N54": 2.262, "N106": 2.287, "Ta117": 2.75, "Ta116": 2.802}, "bader_charge": 1.64, "Ta 4f shift, eV": {"r²SCAN": -0.29, "LAK": -0.31, "PBEsol": -0.24}, "parts_of_PBEsol's_shift_eV": {"initial_state": -0.3, "final_state": 0.06}, "Ta 4f binding energy from the Fermi level, less that of gaseous TaF₅ from the vacuum, eV": {"r²SCAN": -12.05, "LAK": -11.97, "PBEsol": -11.58}}, {"atom": "Ta100", "place": "2.0 Å into the electrode from the electrode's outer plane at interface 1", "bonds_angstrom": {"N80": 2.123, "N90": 2.175, "N120": 2.177, "N98": 2.266, "N89": 2.278, "N68": 2.407}, "bader_charge": 1.71, "Ta 4f shift, eV": {"r²SCAN": -0.32, "LAK": -0.35, "PBEsol": -0.27}, "parts_of_PBEsol's_shift_eV": {"initial_state": -0.36, "final_state": 0.09}, "Ta 4f binding energy from the Fermi level, less that of gaseous TaF₅ from the vacuum, eV": {"r²SCAN": -12.08, "LAK": -12.01, "PBEsol": -11.6}}, {"atom": "Ta129", "place": "in the electrode's outer plane at interface 1", "bonds_angstrom": {"O220": 2.151, "N111": 2.174, "N121": 2.184, "N127": 2.248, "N99": 2.256, "N122": 2.259}, "bader_charge": 1.97, "Ta 4f shift, eV": {"r²SCAN": 0.04, "LAK": 0.03, "PBEsol": 0.05}, "parts_of_PBEsol's_shift_eV": {"initial_state": 0.04, "final_state": 0.01}, "Ta 4f binding energy from the Fermi level, less that of gaseous TaF₅ from the vacuum, eV": {"r²SCAN": -11.72, "LAK": -11.63, "PBEsol": -11.29}}, {"atom": "Ta116", "place": "in the electrode's outer plane at interface 1", "bonds_angstrom": {"O231": 2.128, "N111": 2.221, "N112": 2.237, "N106": 2.252, "N82": 2.254, "N122": 2.299, "Ta86": 2.802}, "bader_charge": 1.86, "Ta 4f shift, eV": {"r²SCAN": -0.1, "LAK": -0.13, "PBEsol": -0.06}, "parts_of_PBEsol's_shift_eV": {"initial_state": -0.04, "final_state": -0.02}, "Ta 4f binding energy from the Fermi level, less that of gaseous TaF₅ from the vacuum, eV": {"r²SCAN": -11.86, "LAK": -11.79, "PBEsol": -11.39}}, {"atom": "Ta110", "place": "0.3 Å outside the electrode's outer plane at interface 1", "bonds_angstrom": {"N108": 2.137, "N105": 2.146, "N107": 2.239, "N120": 2.274}, "bader_charge": 1.16, "Ta 4f shift, eV": {"r²SCAN": -0.49, "LAK": -0.49, "PBEsol": -0.46}, "parts_of_PBEsol's_shift_eV": {"initial_state": -0.48, "final_state": 0.02}, "Ta 4f binding energy from the Fermi level, less that of gaseous TaF₅ from the vacuum, eV": {"r²SCAN": -12.25, "LAK": -12.15, "PBEsol": -11.8}}, {"atom": "Ta21", "place": "in the electrode's outer plane at interface 2", "bonds_angstrom": {"N17": 2.126, "N39": 2.192, "N9": 2.199, "N18": 2.236, "N10": 2.261}, "bader_charge": 1.67, "Ta 4f shift, eV": {"r²SCAN": -0.21, "LAK": -0.21, "PBEsol": -0.23}, "parts_of_PBEsol's_shift_eV": {"initial_state": -0.34, "final_state": 0.11}, "Ta 4f binding energy from the Fermi level, less that of gaseous TaF₅ from the vacuum, eV": {"r²SCAN": -11.97, "LAK": -11.87, "PBEsol": -11.56}}, {"atom": "Ta15", "place": "in the electrode's outer plane at interface 2", "bonds_angstrom": {"N11": 2.157, "O153": 2.199, "N33": 2.221, "N23": 2.247, "N4": 2.288, "N10": 2.303, "Ta45": 2.712, "Ta44": 2.803}, "bader_charge": 1.86, "Ta 4f shift, eV": {"r²SCAN": -0.13, "LAK": -0.16, "PBEsol": -0.09}, "parts_of_PBEsol's_shift_eV": {"initial_state": -0.07, "final_state": -0.02}, "Ta 4f binding energy from the Fermi level, less that of gaseous TaF₅ from the vacuum, eV": {"r²SCAN": -11.89, "LAK": -11.82, "PBEsol": -11.42}}, {"atom": "Ta77", "place": "4.4 Å into the electrode from the electrode's outer plane at interface 2", "bonds_angstrom": {"N59": 2.159, "N47": 2.164, "N69": 2.175, "N99": 2.182, "N75": 2.211, "N70": 2.366}, "bader_charge": 1.9, "Ta 4f shift, eV": {"r²SCAN": -0.03, "LAK": -0.04, "PBEsol": -0.02}, "parts_of_PBEsol's_shift_eV": {"initial_state": -0.02, "final_state": 0.0}, "Ta 4f binding energy from the Fermi level, less that of gaseous TaF₅ from the vacuum, eV": {"r²SCAN": -11.79, "LAK": -11.7, "PBEsol": -11.35}}], "agreement_of_the_functionals_on_those_shifts": {"margin": 0.1, "all methods": {"on_each_atom's_sign": {"agree": 5, "disagree": 0, "too_close_to_tell": 5}, "on_each_pair's_order": {"agree": 28, "disagree": 0, "too_close_to_tell": 17}}, "LAK against r²SCAN": {"on_each_atom's_sign": {"agree": 6, "disagree": 0, "too_close_to_tell": 4}, "on_each_pair's_order": {"agree": 31, "disagree": 0, "too_close_to_tell": 14}, "mean_difference": -0.018, "mean_absolute_difference_as_percent_of_the_mean_size": 8.7, "mean_absolute_difference_in_changes_between_atoms_as_percent_of_their_mean_size": 6.9}, "PBEsol against r²SCAN": {"on_each_atom's_sign": {"agree": 5, "disagree": 0, "too_close_to_tell": 5}, "on_each_pair's_order": {"agree": 29, "disagree": 0, "too_close_to_tell": 16}, "mean_difference": 0.031, "mean_absolute_difference_as_percent_of_the_mean_size": 16.9, "mean_absolute_difference_in_changes_between_atoms_as_percent_of_their_mean_size": 14.3}}, "PBEsol's initial-state shifts of all the Ta atoms, with no hole": [{"layer": "electrode", "bonded_to": "four N", "atoms": 1, "mean_eV": -0.48}, {"layer": "electrode", "bonded_to": "five N", "atoms": 4, "mean_eV": -0.44, "range_eV": [-0.52, -0.34]}, {"layer": "electrode", "bonded_to": "six N", "atoms": 26, "mean_eV": -0.09, "range_eV": [-0.43, 0.27]}, {"layer": "electrode", "bonded_to": "six N and one Ta", "atoms": 9, "mean_eV": -0.21, "range_eV": [-0.38, -0.02]}, {"layer": "electrode", "bonded_to": "six N and two Ta", "atoms": 1, "mean_eV": -0.3}, {"layer": "electrode", "bonded_to": "five N and one O", "atoms": 16, "mean_eV": 0.03, "range_eV": [-0.2, 0.25]}, {"layer": "electrode", "bonded_to": "five N, one O and one Ta", "atoms": 7, "mean_eV": -0.08, "range_eV": [-0.14, -0.03]}, {"layer": "electrode", "bonded_to": "five N, two Ta and one O", "atoms": 1, "mean_eV": -0.07}], "median minutes for one hole on 32 CPUs, with each functional starting from the last one's orbitals": {"PBEsol": 13.4, "r²SCAN": 24.4, "LAK": 16.5}, "run_times": ["single points of the ground state in VASP, in PBEsol, then r²SCAN, then LAK (301 atoms): 1,907 s on 32 vCPUs (AMD EPYC).", "single points with a core hole in VASP, in PBEsol, then r²SCAN, then LAK, 10 runs (301 atoms): 1,557 to 4,954 s each on 32 vCPUs (AMD EPYC, Intel Xeon)."]}